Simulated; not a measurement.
{"formula": "CrPt3", "space_group": "Pm-3m", "property": "orbital make-up of the electronic states", "method": {"name": "r²SCAN, with Löwdin's projections of the states", "program": "our DFT code", "known_error": "In our tests on 61 crystals, our DFT code and VASP agreed within 0.05 eV on a centre and 1 point on a share nine times in ten, but another choice of orbitals often changes a share by 10 to 60% of itself, and typically moves a centre by 0.1 eV, or by 0.3 for an early metal's d and 0.7 for a metal's p."}, "notes": ["Our DFT code projects the states on free atoms' orbitals, made orthogonal by Löwdin's method, and our own script averages over energy, so counts and shares are approximate.", "A shell's centre is the mean energy of the middle 80% of its filled states, over all its element's atoms, and its marks are the means around their 10% and 90% points. Its count includes its share of the bonds, so a formally empty shell has one too.", "Energies are from the Fermi level, and states are counted down to −12 eV, or −17 for Cr 3d. A shell may have gaps between its marks, so its centre is a mean and needn't be a level. Weight in a distant band can pull a mark far out, and the centre too.", "Densities of states are of both spins, and are converged to about 5%, except beside narrow peaks and in dips. Those at the Fermi level are averaged over about 0.1 eV, so beside a steep edge they take in its tail.", "The rest of the states lies in shells that aren't named, such as most elements' outer s, or in no orbital, as between the atoms. Most metals' empty p shells aren't projected on, so their neighbours' counts and shares take in part of that weight.", "These states are calculated without spin–orbit coupling, which would split Pt 5d.", "The remaining notes are on the crystal's structure and ground state.", "A non-collinear magnetic order, of which none was calculated, may be lower.", "r²SCAN can give a metal moments that are too large, or that the real one lacks, and can choose the wrong order."], "caution": "The crystal's structure or ground state is in some doubt; see the notes after the results.", "structure": {"cell": {"a": 3.9}, "sites": [["Cr", "1a", 0, 0, 0], ["Pt", "3c", 0, 0.5, 0.5]], "relaxed_in": "r²SCAN", "starting_structure": "a measured one from the Crystallography Open Database"}, "values": {"filled_shells": {"Cr 3d": {"electrons_per_atom": 4.9, "centre_eV": -2.09, "lower_mark_eV": -5.3, "upper_mark_eV": -0.3}, "Pt 5d": {"electrons_per_atom": 8.9, "centre_eV": -3.67, "lower_mark_eV": -6.1, "upper_mark_eV": -1.1}}, "states_at_the_fermi_level_per_eV_per_atom": 1.24, "mean_states_per_eV_per_atom_in_ranges_from_the_fermi_level": {"−1.5 to 0 eV": 1.07, "−0.3 to 0 eV": 1.2, "0 to 0.3 eV": 1.09, "0 to 1.5 eV": 0.51}, "shares_at_the_fermi_level_percent": {"Pt 5d": 66, "Cr 3d": 30, "the rest": 5}, "states_at_the_fermi_level_per_eV_per_atom_of_its_element": {"Cr 3d": 1.48, "Pt 5d": 1.09}}, "ground_state": {"method": "r²SCAN", "program": "our DFT code", "energy_above_hull_meV_per_atom": 0, "magnetic_order": "antiferromagnetic", "kind_of_order_is_decided_in_this_method": false}, "notes_on_the_results": {"notes": ["Within 1.5 eV of the Fermi level the density of states, per eV and atom and averaged over about 0.1 eV, is highest (1.24) at the Fermi level. Within 1.5 eV of the Fermi level it is lowest (0.17) at the upper end of that range.", "The remaining notes are on the crystal's structure and ground state.", "Learned potentials relaxed some other structures of this formula and put them higher, and DFT didn't calculate them, so one may still be lower.", "The magnetic order is undecided, since the lowest states are too close to rank with confidence.", "In its magnetic order, a distortion strains the crystal by up to 0.5% and shifts atoms by up to 0.04 Å, which is averaged out in the structure that is given."]}, "run_times": {"this_property": ["Our DFT code, r²SCAN single point with density of states (16 atoms, 243 k-points, 1,445-point k-mesh for the density of states, spin-polarised): 23 s on 16 vCPUs (AMD EPYC)."]}}